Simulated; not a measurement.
{"formula": "BaAg2CrS4", "space_group": "I-42m", "property": "electric field gradients and quadrupole couplings", "method": {"name": "r²SCAN", "program": "dft", "known_error": "In our tests on 74 crystals, none a known magnet or with a U, 83 quadrupole couplings lay typically 10% from the measured ones, but small ones can be far off, and in four salts with nearly degenerate d orbitals Fe's Mössbauer splittings were mostly 1.6 to 3 times too large."}, "notes": ["The gradients are for atoms at rest. Vzz is the tensor's principal value of largest size. A coupling is the size of eQVzz/h, for the isotope's tabulated quadrupole moment Q (Stone, IAEA, INDC(NDS)-0833, 2021).", "The gradients are those of the magnetic state, whose order, uneven filling of the orbitals or slight distortion can give a site a gradient or an asymmetry that the structure's symmetry forbids. Where it makes a site's atoms differ, the largest is given. An NQR line leaves out the hyperfine field of that order, which would split it.", "The remaining notes are on the crystal's structure and ground state.", "r²SCAN can choose the wrong magnetic order, or give one to a crystal that really has none."], "caution": "The crystal's structure or ground state is in some doubt; see the notes after the results.", "values": {"sites": {"Ag": {"Vzz_1e21_V_per_m2": 10.7, "asymmetry": 0.0}, "Ba": {"Vzz_1e21_V_per_m2": -1.85, "asymmetry": 0.0, "isotope": "137Ba", "quadrupole_coupling_size_MHz": 10.6, "highest_NQR_line_MHz": 5.28}, "Cr": {"Vzz_1e21_V_per_m2": -0.113, "asymmetry": 0.0, "isotope": "53Cr", "quadrupole_coupling_size_MHz": 0.41, "highest_NQR_line_MHz": 0.205}, "S": {"Vzz_1e21_V_per_m2": -5.86, "asymmetry": 0.08, "Vzz_axis": "at 85° to its shortest bond (to Cr)", "isotope": "33S", "quadrupole_coupling_size_MHz": 9.84, "highest_NQR_line_MHz": 4.92}}}, "structure": {"cell": {"a": 6.753, "c": 8.192}, "sites": [["Ag", "4d", 0, 0.5, 0.25], ["Ba", "2a", 0, 0, 0], ["Cr", "2b", 0, 0, 0.5], ["S", "8i", 0.1876, 0.1876, 0.3462]], "relaxed_in": "r²SCAN", "starting_structure": "a calculated one from the Alexandria database"}, "ground_state": {"method": "r²SCAN", "program": "dft", "energy_above_hull_meV_per_atom": 76, "magnetic_order": "antiferromagnetic"}, "notes_on_the_results": {"notes": ["Among the atoms of S, Vzz lies along 4 different directions.", "By Löwdin's projections, S's p orbital along the axis of Vzz holds 1.68 electrons, and the two across it 1.55 each on average. These counts move charge from anions to cations, so they compare only between sites with like neighbours, and to about 0.03 electron. In our tests an imbalance of under 0.2 electron followed the gradient poorly.", "The remaining notes are on the crystal's structure and ground state.", "Without a U, the gap in r²SCAN of a compound with moments on an open d shell can be several times too narrow."]}, "run_times": {"this_property": ["r²SCAN single point with electric field gradients (16 atoms, 96 k-points, spin-polarised): 39 s on 4 vCPUs (AMD EPYC).", "r²SCAN single point (16 atoms, 96 k-points, spin-polarised): 65 s on 4 vCPUs (AMD EPYC).", "Together these used 6.9 vCPU-minutes."]}}